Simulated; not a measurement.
{"formula": "ZnMnO3", "space_group": "Pnma", "property": "refractive index and optical absorption", "method": {"name": "r²SCAN+U by independent particles, moved to HSE06's gap, without excitons, local fields, phonons or spin–orbit coupling", "program": "dft", "known_error": "We have no test on magnets, and in our tests on 54 other crystals with direct gaps over 1.2 eV, it missed the refractive index measured below the gap by 3% on average."}, "notes": ["In a magnet one shift for all transitions is crude, and those within an ion's own shell, which colour many such crystals, are missing.", "The onsets share the error of HSE06's gap. In our tests on 44 magnetic insulators of 3d metals, HSE06 missed the measured gap, mostly an edge of absorption, by 0.7 eV on average, and was usually too wide.", "Coordinates of k are in the reciprocal axes of the conventional cell.", "The remaining notes are on the crystal's structure and ground state.", "In our tests on oxides, the gap in r²SCAN with a U missed measured ones by 0.5 eV on average, and was about as often too wide as too narrow.", "r²SCAN+U can choose the wrong magnetic order, or give one to a crystal that really has none."], "values": {"refractive_index_at_long_wavelengths": 2.67, "electronic_permittivity": 7.12, "refractive_index_at_589_nm": 2.97, "refractive_index_at_589_nm_by_polarisation": {"along a": 2.99, "along b": 3.02, "along c": 2.89}, "birefringence_at_long_wavelengths": 0.064, "birefringence_at_589_nm": 0.125, "abbe_number": null, "onset_of_direct_absorption_at_1_per_μm_eV": 2.48, "onset_above_band_gap_eV": 0.33, "onset_of_direct_absorption_at_10_per_μm_eV": 2.82, "direct_absorption_at_589_nm_per_μm": 0, "efficiency_of_an_ideal_solar_cell_0.5_μm_thick_by_direct_absorption_percent": 12.7}, "structure": {"cell": {"a": 5.081, "b": 7.271, "c": 4.986}, "sites": [["Zn", "4c", 0.0453, 0.25, 0.4936], ["Mn", "4a", 0, 0, 0], ["O", "4c", 0.4402, 0.25, 0.6175], ["O", "8d", 0.1884, 0.562, 0.684]], "relaxed_in": "r²SCAN+U (U = 1.7 eV on Mn)", "starting_structure": "a calculated one from the Materials Project"}, "ground_state": {"method": "r²SCAN+U", "program": "dft", "energy_above_hull_meV_per_atom": 95, "magnetic_order": "antiferromagnetic"}, "notes_on_the_results": {"notes": ["Every transition is moved up by 1.03 eV, which makes the least direct gap 2.26 eV, as in HSE06. The band gap in HSE06 is 2.15 eV, and without phonons nothing is absorbed between the two.", "The transition across r²SCAN+U's least direct gap, at a point near k = (0.38, 0, 0.45), is weak: its Kane energy 2|p|²/m is 0.03 eV, as a mean over polarisations (0.00 along a, 0.09 along b and 0.00 along c). The first transition at that point whose mean Kane energy is 1 eV or more lies 3.01 eV higher.", "Some polarisation reaches 1 per μm at 2.28 eV, and at 2.64 eV all of them do, a spread of 0.36 eV. By axis, it is first reached at 2.64 eV along a, 2.28 eV along b and 2.62 eV along c. In between, the strongest absorption falls back to 1.5 per μm, at 2.42 eV.", "Up to 9 eV, the mean ε₂, smoothed by 0.1 eV, has peaks of 8.1 at 3.7 eV and 9.7 at 4.7 eV.", "The mean index rises by 0.4020 from 656 to 486 nm, for an Abbe number of 4.9, which doesn't count, since the crystal absorbs at or near those wavelengths.", "Sunlight (AM1.5G) offers 11.5 mA/cm² above the band gap of 2.15 eV, of which a film 500 nm thick on a mirror, with no reflection at its front, absorbs 7.5 by direct transitions. With only the radiative loss of a perfect absorber with that gap, a film's efficiency would be 12.7%.", "The remaining notes are on the crystal's structure and ground state.", "Another structure of this formula, one from the Materials Project in space group R-3, lies 88 meV per atom below the crystal."]}, "run_times": {"this_property": ["HSE06 single point with band energies (20 atoms, 54 k-points, bands at 10 k-points, spin-polarised): 71 s on 16 vCPUs (Intel Xeon).", "r²SCAN+U single point with independent-particle optics (20 atoms, 216 k-points, 157 bands, k·p interpolation between the k-points, spin-polarised): 2.6 min on 16 vCPUs (Intel Xeon).", "r²SCAN+U single point with independent-particle optics (20 atoms, 216 k-points, 1 k-point for the optics, 45 empty bands, spin-polarised): 53 s on 16 vCPUs (Intel Xeon).", "Together these used 74 vCPU-minutes."]}}